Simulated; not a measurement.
{"series": "Sb vacancy at the dislocations of GaSb", "what_changes": "the dislocation", "about": "These values are gathered from the members' own records, and the series may have further members that aren't given here. A pair of members is compared in the methods that have both. The methods disagree on it if two put it in opposite orders, each by more than any stated margin, and it's otherwise too close to tell if one is within that margin. Signs are counted likewise. A percentage is null where the mean size is within the margin. Agreement between methods doesn't show that they're right.", "quantities": [{"quantity": "the binding energy at the best place found, with the Fermi level at mid-gap unless a note says otherwise, in eV (positive for attraction)", "methods_and_checks": ["Plane-wave PAW DFT, on periodic arrays of dislocations 1 to 4 nm apart. r²SCAN relaxed the structures, and the other methods are single points. This kind of calculation missed its small check against measurements. In Si, r²SCAN binds neutral O 44% and neutral B 90% more strongly than measured, and neutral Au 53% more weakly, though measurements average over sites. A weaker check of sites, mostly against images of nitride alloys, passed with 9 of 10: in eight cases in GaN, AlN and diamond (four from one experiment) r²SCAN puts the solute on the observed side of the core, as its size alone would, and in GaN it picks the dislocation that gathers more Al, but not the one that gathers more Mg. Binding energies in other hosts, and the charge levels, are unchecked."], "members": [{"member": "90° Shockley partial (Ga core; double period)", "note": "Its charge is +1 at the core and −3 in the perfect crystal. Its record lists doubts.", "r²SCAN": 1.06, "HSE06": 1.34, "dielectric-dependent r²SCAN hybrid": 1.12}, {"member": "90° Shockley partial (Sb core; double period)", "note": "Its charge is −3 at the core and −3 in the perfect crystal. In r²SCAN the clean cell would itself take up charge at that Fermi level, so the neutral line isn't the true reference there. Its record lists other doubts.", "r²SCAN": 1.92, "HSE06": 2.08, "dielectric-dependent r²SCAN hybrid": 1.99}, {"member": "30° Shockley partial (Ga core)", "note": "Its charge is −1 at the core and −3 in the perfect crystal. Its record lists doubts.", "r²SCAN": 1.02, "HSE06": 1.16, "dielectric-dependent r²SCAN hybrid": 1.07}, {"member": "30° Shockley partial (Sb core)", "note": "Its charge is −1 at the core and −3 in the perfect crystal. Its record lists doubts.", "r²SCAN": 1.16, "HSE06": 1.34, "dielectric-dependent r²SCAN hybrid": 1.18}], "agreement": {"margin": 0.03, "all methods": {"on_each_member's_sign": {"agree": 4, "disagree": 0}, "on_each_pair's_order": {"agree": 5, "disagree": 0, "too_close_to_tell": 1}}, "HSE06 against r²SCAN": {"on_each_member's_sign": {"agree": 4, "disagree": 0}, "on_each_pair's_order": {"agree": 5, "disagree": 0, "too_close_to_tell": 1}, "mean_difference": 0.19, "mean_absolute_difference_as_percent_of_the_mean_size": 14.7, "mean_absolute_difference_in_changes_between_members_as_percent_of_their_mean_size": 15.7}, "dielectric-dependent r²SCAN hybrid against r²SCAN": {"on_each_member's_sign": {"agree": 4, "disagree": 0}, "on_each_pair's_order": {"agree": 6, "disagree": 0}, "mean_difference": 0.05, "mean_absolute_difference_as_percent_of_the_mean_size": 3.9, "mean_absolute_difference_in_changes_between_members_as_percent_of_their_mean_size": 5.7}}}]}